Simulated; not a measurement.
{"formula": "Ca4PdCu", "space_group": "C2/c", "property": "Bader charges", "method": {"name": "r²SCAN, with Bader's analysis of the density", "program": "our DFT code", "known_error": "In our tests on over 100 crystals, our DFT code's and VASP's mean charges of an element differed by 0.01 e in the median, and by about 0.3 e at most, in perchlorates, where our DFT code's match a calculation with all the electrons."}, "notes": ["Sites are numbered by element in the order of the structure's list, and are given only where an element's atoms differ by 0.05 e or more.", "A Bader charge is not an oxidation state: in a salt it's usually smaller, and in an alloy it also counts how the atoms share the space.", "Our own script averages the atoms' charges, and gives any maximum of the density on a bond between two like atoms of a non-metal or metalloid to those atoms.", "Electrons between the atoms, as in an electride, count as an atom's unless the density has a maximum there."], "structure": {"cell": {"a": 9.391, "b": 13.685, "c": 6.645, "beta": 125.03}, "sites": [["Ca", "8f", 0.1274, 0.178, 0.0993], ["Ca", "8f", 0.1994, 0.4404, 0.2613], ["Pd", "4e", 0, 0.0025, 0.25], ["Cu", "4e", 0, 0.6352, 0.25]], "relaxed_in": "r²SCAN", "starting_structure": "a calculated one from the Alexandria database"}, "values": {"mean_charges_e": {"Ca": 1.16, "Pd": -2.18, "Cu": -2.47}, "charges_of_unlike_sites_e": {"Ca1": 1.2, "Ca2": 1.13}, "mean_basin_volumes_Å3": {"Ca": 19.7, "Pd": 42.9, "Cu": 53.0}}, "ground_state": {"method": "r²SCAN", "program": "our DFT code", "energy_above_hull_meV_per_atom": 58, "magnetic_order": "none"}, "run_times": {"this_property": ["Our DFT code, r²SCAN single point with Bader charges (12 atoms, 288 k-points): 28 s on 16 vCPUs (AMD EPYC)."]}}